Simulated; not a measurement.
{"formula": "Cs2KYF6", "space_group": "Fm-3m", "property": "dielectric response", "method": {"name": "r²SCAN perturbation theory, at 0 K", "program": "dft", "known_error": "In our tests against measurements, in r²SCAN, electronic permittivities of main-group and closed-shell compounds were typically 4% too high (65 crystals)."}, "notes": ["The indices and the reflectance, at normal incidence, hold well below the gap and above the vibrations, and the polarisability is by Clausius and Mossotti's relation.", "Tensors have x along a and y in the plane of a and b, and a Born tensor is that of the atom at its site's listed position, with a row for each direction of the field.", "The listed frequencies are harmonic, at Γ and transverse, with each degenerate set given once, and a negative one is imaginary. Stability away from Γ wasn't calculated.", "The remaining notes are on the crystal's structure and ground state.", "The gap of a halide in r²SCAN is typically 25 to 35% too narrow, by our tests."], "caution": "Some of these results are doubtful; see the notes after them.", "values": {"static_permittivity": null, "electronic_permittivity": 2.14, "ionic_permittivity": null, "refractive_index": 1.46, "principal_refractive_indices": [1.463, 1.463, 1.463], "birefringence": 0.0, "reflectance_below_the_gap": 0.035, "electronic_polarisability_Å3_per_formula_unit": 13.8, "static_permittivity_tensor": null, "electronic_permittivity_tensor": [[2.14, 0, 0], [0, 2.14, 0], [0, 0, 2.14]], "born_charges_e": [{"site": "Cs", "mean": 1.29}, {"site": "K", "mean": 1.24}, {"site": "Y", "mean": 3.41}, {"site": "F", "mean": -1.2, "tensor": [[-1.64, 0, 0], [0, -0.99, 0], [0, 0, -0.99]]}], "infrared_active_frequencies_cm-1": [53, 142, 201, 409], "permittivity_that_each_adds": null, "other_optical_frequencies_cm-1": [-47, 46, 82, 175, 393, 488], "highest_polar_longitudinal_frequency_cm-1": 469}, "structure": {"cell": {"a": 9.436}, "sites": [["Cs", "8c", 0.25, 0.25, 0.25], ["K", "4a", 0, 0, 0], ["Y", "4b", 0.5, 0.5, 0.5], ["F", "24e", 0.2704, 0, 0]], "relaxed_in": "r²SCAN", "starting_structure": "a measured one from the Crystallography Open Database"}, "ground_state": {"method": "r²SCAN", "program": "dft", "energy_above_hull_meV_per_atom": 0, "magnetic_order": "none"}, "notes_on_the_results": {"notes": ["The static permittivity is too unsure to count as a result. A vibration at Γ is imaginary, at 47i cm⁻¹, so in r²SCAN the crystal would distort, unless zero-point motion or heat holds it. The ions' response holds only at a minimum. Moving the atoms along the vibration at 47i cm⁻¹ would lower the space group to I4/m, R-3 or C2/m, or further, depending on how its components are combined. As calculated, the static permittivity would be 13.6.", "The lowest optical vibration's kinetic energy is 100% F, and the highest one's 100% F.", "The structure's symmetry forbids piezoelectricity."]}, "run_times": {"this_property": ["r²SCAN DFPT Γ-point phonons, permittivity and Born charges with their ground state (10 atoms, 4×4×4 k-mesh, further k-points of its own for the field's response): 16 s on 16 vCPUs (AMD EPYC)."]}}